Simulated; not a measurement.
{"formula": "Li4NCl", "space_group": "R-3m", "property": "electronic permittivity and Born charges", "method": {"name": "HSE06 perturbation theory, with the ions held, on the structure from r²SCAN", "program": "dft", "known_error": "In our tests of HSE06 on 19 crystals without moments, the electronic permittivity was typically 2% from the measured one, and at worst 35% too low."}, "notes": ["The indices and the reflectance, at normal incidence, hold well below the gap and above the vibrations, and the polarisability is by Clausius and Mossotti's relation. A single permittivity is a mean over directions, and the single index and the reflectance follow from the mean electronic permittivity. The principal indices are listed lowest first, and the birefringence is their spread.", "Tensors have x along a and y in the plane of a and b, and a Born tensor is that of the atom at its site's listed position, with a row for each direction of the field. An element's sites are numbered in the structure's order.", "The structure's stability wasn't tested in HSE06.", "The remaining notes are on the crystal's structure and ground state.", "The gap in r²SCAN is typically 20 to 30% too narrow, by our tests."], "caution": "Some of these results are doubtful; see the notes after them.", "values": {"electronic_permittivity": 3.56, "refractive_index": 1.89, "principal_refractive_indices": [1.879, 1.89, 1.89], "birefringence": 0.011, "reflectance_below_the_gap": 0.094, "electronic_polarisability_Å3_per_formula_unit": 8.22, "electronic_permittivity_tensor": [[3.57, 0, 0], [0, 3.57, 0], [0, 0, 3.53]], "born_charges_e": [{"site": "Li1", "mean": 1.03, "tensor": [[0.99, 0, 0], [0, 0.99, 0], [0, 0, 1.11]]}, {"site": "Li2", "mean": 0.76, "tensor": [[0.88, 0, 0], [0, 0.88, 0], [0, 0, 0.51]]}, {"site": "N", "mean": -2.32, "tensor": [[-2.58, 0, 0], [0, -2.58, 0], [0, 0, -1.79]]}, {"site": "Cl", "mean": -1.26, "tensor": [[-1.16, 0, 0], [0, -1.16, 0], [0, 0, -1.46]]}]}, "structure": {"cell": {"a": 3.625, "c": 19.713}, "sites": [["Li", "6c", 0, 0, 0.0966], ["Li", "6c", 0, 0, 0.3443], ["N", "3a", 0, 0, 0], ["Cl", "3b", 0, 0, 0.5]], "relaxed_in": "r²SCAN", "starting_structure": "a calculated one from the Materials Project"}, "ground_state": {"method": "r²SCAN", "program": "dft", "energy_above_hull_meV_per_atom": 0, "magnetic_order": "none"}, "notes_on_the_results": {"notes": ["Those differ slightly, which adds to the error of any difference between the runs, and can by itself fail a check.", "The field's first k-mesh was too coarse, so HSE06's response is from a finer one."]}, "run_times": {"this_property": ["HSE06 single point (6 atoms, 64 k-points): 6 s on 16 vCPUs (Intel Xeon).", "HSE06 DFPT permittivity and Born charges with their ground state (6 atoms, 64 k-points): 69 s on 16 vCPUs (AMD EPYC).", "HSE06 DFPT permittivity and Born charges with their ground state (6 atoms, 256 k-points, further k-points of its own for the field's response): 54 s on 16 vCPUs (Intel Xeon).", "Together these used 34 vCPU-minutes."]}}